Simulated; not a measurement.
{"formula": "La5InSn2", "space_group": "I4/mcm", "property": "electric field gradients and quadrupole couplings", "method": {"name": "r²SCAN", "program": "dft", "known_error": "These runs use the DFT code's usual PAW data, as the ground state did."}, "notes": ["The gradients are for atoms at rest. Vzz is the tensor's principal value of largest size. A coupling is the size of eQVzz/h, for the isotope's tabulated quadrupole moment Q (Stone, IAEA, INDC(NDS)-0833, 2021). A site's number counts its element's sites in the structure's order.", "Spin–orbit coupling is left out, which can move the gradients at and beside In and Sn. In our tests it moved some heavy elements' by next to nothing, and Bi's in Bi₂Se₃ by over half.", "The gradients are those of the magnetic state, whose order, uneven filling of the orbitals or slight distortion can give a site a gradient or an asymmetry that the structure's symmetry forbids. Where it makes a site's atoms differ, the largest is given. An NQR line leaves out the hyperfine field of that order, which would split it.", "The remaining notes are on the crystal's structure and ground state.", "r²SCAN can give a metal moments that are too large, or that the real one lacks, and can choose the wrong order."], "caution": "Some of these results are doubtful; see the notes after them.", "values": {"sites": {"La1": {"Vzz_1e21_V_per_m2": 22.9, "asymmetry": 0.0, "isotope": "139La", "quadrupole_coupling_size_MHz": 114, "highest_NQR_line_MHz": 24.5}, "La2": {"Vzz_1e21_V_per_m2": -7.92, "asymmetry": 0.42, "isotope": "139La", "quadrupole_coupling_size_MHz": 39.5, "highest_NQR_line_MHz": 8.31}, "In": {"Vzz_1e21_V_per_m2": 15.0, "asymmetry": 0.0, "Vzz_axis": "along c (towards a neighbouring In)", "isotope": "115In", "quadrupole_coupling_size_MHz": 279, "highest_NQR_line_MHz": 46.6}, "Sn": {"Vzz_1e21_V_per_m2": -7.5, "asymmetry": 0.85}}}, "structure": {"cell": {"a": 12.853, "c": 6.41}, "sites": [["La", "4b", 0, 0.5, 0.25], ["La", "16k", 0.0864, 0.2191, 0], ["In", "4a", 0, 0, 0.25], ["Sn", "8h", 0.1598, 0.6598, 0]], "relaxed_in": "r²SCAN", "starting_structure": "a guess, made by putting other elements into another crystal's structure, and relaxing or resizing it with learned potentials"}, "ground_state": {"method": "r²SCAN", "program": "dft", "energy_above_hull_meV_per_atom": 0, "magnetic_order": "ferromagnetic", "kind_of_order_is_decided_in_this_method": false}, "notes_on_the_results": {"notes": ["By Löwdin's projections in the DFT code, In's p orbital along the axis of Vzz holds 0.64 electrons, and the two across it 0.88 each on average. These counts move charge from anions to cations, so they compare only between sites with like neighbours, and to about 0.03 electron. In our tests such counts followed large changes of a gradient, but not always those of about 10%.", "At La1, La2 and Sn, a coarser mesh of k-points may change the gradient by up to a quarter, or by 0.04 × 10²¹ V/m² where it is small.", "Where the asymmetry is near 1, Vzz's sign and axis say little.", "The remaining notes are on the crystal's structure and ground state.", "Learned potentials relaxed some other structures of this formula and put them higher, and DFT didn't calculate them, so one may still be lower.", "The magnetic order is undecided, since the lowest states are too close to rank with confidence."]}, "run_times": {"this_property": ["r²SCAN single point with electric field gradients (16 atoms, 360 k-points, spin-polarised): 6.1 min on 16 vCPUs (Intel Xeon).", "r²SCAN single point with electric field gradients on a coarser k-mesh as a check (16 atoms, 160 k-points, spin-polarised): 10 min on 4 vCPUs (Intel Xeon).", "r²SCAN single point, 2 runs (16 atoms, 160 k-points, spin-polarised): 76 s to 2.1 min each on 16 vCPUs (AMD EPYC).", "Together these used 3.2 vCPU-hours."]}}